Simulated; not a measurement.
{"formula": "WRuP", "space_group": "Pnma", "property": "Mössbauer parameters", "of": {"nucleus": "99Ru"}, "method": {"name": "r²SCAN", "program": "dft", "known_error": "In our tests its isomer shifts missed 11 measured ones by 0.06 mm/s on average, of a range of 1.9."}, "notes": ["The parameters are for atoms at rest. Velocities are for the γ ray of 89.4 keV. The coupling is eQVzz, for the excited level's tabulated quadrupole moment Q of +231 mb (Stone, IAEA, INDC(NDS)-0833, 2021).", "The isomer shift is against Ru metal, from the density at the nucleus by a straight line that is fitted to the measured shifts of 11 sites. Four of those are complex ions, which we calculated in salts of our own choice. We haven't compared this nucleus's calculated couplings with measured ones.", "Spin–orbit coupling is left out, which can move the gradients at and beside W. In our tests it moved some heavy elements' by next to nothing, and Bi's in Bi₂Se₃ by over half."], "structure": {"cell": {"a": 5.935, "b": 3.894, "c": 6.974}, "sites": [["W", "4c", 0.0257, 0.25, 0.1701], ["Ru", "4c", 0.139, 0.25, 0.5716], ["P", "4c", 0.2526, 0.25, 0.883]], "relaxed_in": "r²SCAN", "starting_structure": "a calculated one from the Alexandria database"}, "values": {"sites": {"Ru": {"isomer_shift_mm_per_s": -0.32, "quadrupole_coupling_mm_per_s": -0.21, "Vzz_1e21_V_per_m2": -2.76, "asymmetry": 0.66, "Vzz_axis": "at 49° to its shortest bond (to P)"}}}, "ground_state": {"method": "r²SCAN", "program": "dft", "energy_above_hull_meV_per_atom": 58, "magnetic_order": "none"}, "notes_on_the_results": {"notes": ["By Löwdin's projections, Ru's d orbitals hold 7.48 electrons, and dxy + dx²−y² − (dxz + dyz)/2 − dz² is −0.05, with z along the axis of Vzz. These counts move charge from anions to cations, so they compare only between sites with like neighbours, and to about 0.03 electron. A positive imbalance makes Vzz more positive, but uneven p orbitals, which aren't counted, often outweigh it."]}, "run_times": {"this_property": ["r²SCAN single point with electric field gradients (12 atoms, 1,176 k-points): 19 s on 16 vCPUs (AMD EPYC).", "r²SCAN single point with electric field gradients (12 atoms, 540 k-points): 23 s on 4 vCPUs (AMD EPYC).", "r²SCAN single point (12 atoms, 540 k-points): 34 s on 4 vCPUs (AMD EPYC).", "Together these used 8.9 vCPU-minutes."]}}